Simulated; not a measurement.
{"fragment": "CO", "formula": "CO", "face": "CoSi₂(110)", "about": "Part of a network of reactions for the thermal atomic layer deposition of CoSi2 on itself. The slab was cut from the crystal at rev-vdW-DF2's lattice (a = 5.349 Å), and is 7.6 Å thick, with its lowest 60% of atoms held and Co and Si outermost. In rev-vdW-DF2 its surface energy is 16% above that of the lowest face that was tried, (111), at chemical potentials midway between those of the film's equilibria with its two neighbouring solids. In rev-vdW-DF2's tests of this slab with Cl, CO and an adatom, a finer k-mesh than the energies' moved an energy of adsorption by up to 0.03 eV (1.8%), a wider cell (where the site was the same) by 0.02 eV (1.3%), and more held layers by 0.03 eV (1.8%), where the percentages are of those energies' mean size.", "method": "Plane-wave PAW DFT. rev-vdW-DF2 made the structures and vibrations, from starts that learned potentials proposed, and r²SCAN+rVV10, optB88-vdW and RPBE are single points on those structures. optB88-vdW is close kin to rev-vdW-DF2, so their agreement shows little, and RPBE has no dispersion, so it binds large fragments too weakly. A star marks what is adsorbed. Each fragment is alone in its cell on a clean face, where a film that grows is crowded and rough. Energies are electronic, with no zero-point energy unless they say so. The slab is Co30Si60, with its lowest 54 atoms held, in a cell of 1.21 nm² by 25 Å, with a dipole correction. Its k-mesh is 2×2 shifted for structures and 3×3 shifted for energies, which are extrapolated from a Gaussian smearing of 0.2 eV. Each energy had a search for lower electronic states. rev-vdW-DF2's also tested for a magnet, and the other methods have spin only where it found one. Free molecules and solids were relaxed in rev-vdW-DF2 too, in cells and meshes of their own, and each method has one cutoff for them and the slab. Atoms count as bonded within 1.22 times the sum of their covalent radii plus 0.1 Å, and hollows of different stacking aren't told apart. Wavenumbers are with the slab held still, so by the reduced mass the stretch of a bond to one of its atoms is too low, by up to about half where that atom is much the lighter.", "search": "The learned potential PET-MAD relaxed 40 starts, which were made by docking it at random sites. It then tried 16 changes to the lowest. Another learned potential relaxed 48 more starts. DFT relaxed 3 of the proposed structures.", "known_errors": ["Against 9 binding energies of H, O and small molecules on Ru, Rh and Ir, derived from measurements, the mean absolute error was 0.33 eV (29% of the mean size) in rev-vdW-DF2, 0.49 (43%) in r²SCAN+rVV10, 0.33 (29%) in optB88-vdW and 0.29 (25%) in RPBE. In rev-vdW-DF2, all of them were too strong. RPBE's error is mostly that of NH₃ and two alkanes, which it binds too weakly or not at all. In rev-vdW-DF2, 7 differences between them of over 0.2 eV (0.61 on average) were 25% off, and 100% had the right sign. So rev-vdW-DF2 missed our pass mark (0.2 eV and 25%, with differences under 50% off and 85% right in sign). Trends between faces are barely tested. No measured case had a halogen, a precursor or a large ligand, or was on Mo or a compound.", "A random 75 early fragments were searched again, about three times as hard and from another seed. In rev-vdW-DF2 that found a state over 0.1 eV lower (3% of a mean formation energy) in 6 of them, by at most 0.8 eV. The larger ones among them had had about 50 to 65 starts on PET-MAD, where later ones have 112."], "adsorption_energy_eV": {"reaction": "CO(g) → CO*", "rev-vdW-DF2": -1.72, "r²SCAN+rVV10": -1.85, "optB88-vdW": -1.71, "RPBE": -1.39, "range": "0.46 eV, 28% of their mean size (0.14 eV without RPBE)", "signs": "agree"}, "formation_energy_eV": {"reaction": "CH4(g) + H2O(g) → CO* + 3 H2(g)", "rev-vdW-DF2": 1.03, "r²SCAN+rVV10": 1.22, "optB88-vdW": 0.92, "RPBE": 1.33, "range": "0.41 eV, 36% of their mean size (0.30 eV without RPBE)", "signs": "agree"}, "desorption": {"about": "Whole, by detailed balance with an ideal gas, assuming that every collision sticks with no barrier, on 15 sites a nm². It may react sooner. The adsorbate's atoms vibrate harmonically on a rigid slab, with imaginary modes and those under 50 cm⁻¹ raised to that, which understates the entropy of what is loosely bound.", "°C": [200, 300, 400], "rev-vdW-DF2_zero_point_change_on_adsorbing_eV": 0.08, "free_energy_of_adsorption_at_10_Pa_eV": {"rev-vdW-DF2": [-0.56, -0.33, -0.11], "r²SCAN+rVV10": [-0.69, -0.46, -0.23], "optB88-vdW": [-0.55, -0.32, -0.1], "RPBE": [-0.23, 0.0, 0.22]}, "log10_rate_constant_per_s": {"rev-vdW-DF2": [-1.8, 1.2, 3.3], "r²SCAN+rVV10": [-3.2, 0.1, 2.4], "optB88-vdW": [-1.7, 1.3, 3.4], "RPBE": [1.7, 4.1, 5.8], "range": [4.9, 4.0, 3.4], "range_without_RPBE": [1.5, 1.2, 1.0]}}, "in_rev-vdW-DF2": {"bonded": "C to 1 Co", "bonds_to_the_slab_Å": {"C1–Co(s)": [1.77]}, "own_bonds_Å": {"C1–O2": 1.15}, "bader_charge_e": -0.22, "bader_charges_e": {"C1": 0.89, "O2": -1.11}, "work_function_eV": {"clean": 5.09, "with_it": 5.25}, "d_band_centre_of_the_bonded_atoms_when_clean_eV": -1.17, "largest_move_of_a_slab_atom_Å": 0.17, "wavenumbers_cm-1": "51 64 415 418 442 1991", "poses_and_their_eV_above_it_on_the_structures_mesh": [["C to 1 Co", 0.0], ["C to 2 Si", 0.92]], "structure_Å": "C1 0.00 0.00 1.94; O2 0.00 0.00 3.10; Co(s) 0.01 0.00 0.17"}, "run_times": ["a search for a fragment's poses with the learned potential PET-MAD (92 atoms): 319 s on 16 vCPUs (Intel Xeon).", "relaxations with a learned potential, and not DFT (92 atoms): 5 s on one shared H100.", "rev-vdW-DF2 relaxation of a slab, 4 runs (90 to 92 atoms): 25 to 791 s each on 16 vCPUs (AMD EPYC, Intel Xeon).", "rev-vdW-DF2 single point on a slab, with a search for lower electronic states, 3 runs (90 to 92 atoms): 59 to 808 s each on 16 vCPUs (AMD EPYC, Intel Xeon).", "r²SCAN+rVV10 single point on a slab, with a search for lower electronic states, 2 runs (90 to 92 atoms): 132 to 176 s each on 16 vCPUs (AMD EPYC).", "optB88-vdW single point on a slab, with a search for lower electronic states, 2 runs (90 to 92 atoms): 62 to 154 s each on 16 vCPUs (AMD EPYC, Intel Xeon).", "RPBE single point on a slab, with a search for lower electronic states, 2 runs (90 to 92 atoms): 36 to 38 s each on 16 vCPUs (AMD EPYC).", "rev-vdW-DF2 force constants of an adsorbate by finite differences in the DFT code (92 atoms): 231 s on 16 vCPUs (Intel Xeon)."]}